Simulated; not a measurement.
{"formula": "Cs3CaNp2O9", "space_group": "P-3m1", "property": "relaxed structure and formation energy", "method": {"name": "r²SCAN", "program": "dft", "known_error": "On compounds of Pa to Cm in our tests, with or without rVV10, it missed over 50 measured formation enthalpies by 0.07 to 0.08 eV per atom and 147 volumes by 2.2% on average."}, "notes": ["A learned potential took the relaxation's first steps, and DFT finished it. No distortion of lower symmetry was looked for, except any that an order of spins or orbitals brings, so the crystal may be unstable against one.", "The values with spin–orbit coupling rest on a further run, with no atom moved and the spins started along c. All the others leave it out. With Pa to Cm we haven't tested the coupling's effect on the formation energy against measurement, and it can differ much between functionals and between programs.", "The hull is built from a list of measured and predicted phases of these elements, in the same method. Most of those were relaxed by a learned potential and then loosely by DFT, which in a few left the potential's cell as it was.", "In our tests the cohesive energies of Th to Cm missed by up to 1 eV per atom.", "The states at the Fermi level are averaged over about 0.1 eV.", "A label such as Cs1 counts that element's sites, in the structure's order.", "The formation energy is relative to bcc Cs, fcc Ca, α-Np and O₂ molecules.", "Our list of phases has no other structure of this formula, so none was compared.", "A partly filled 5f shell has several states in r²SCAN, and a calculation can end in one that is up to 0.1 eV per atom above the lowest, with another gap and another ranking of the magnetic orders.", "The moments on neptunium are the spins alone, without the orbital moment, which opposes the spin and is usually as large or larger. The real moments on neptunium, and their order, may be quite different, or they may vanish.", "Neptunium has no stable isotope, so this crystal is radioactive.", "r²SCAN can give a metal moments that are too large, or that the real one lacks, and can choose the wrong order."], "structure": {"cell": {"a": 6.219, "c": 7.627}, "sites": [["Cs", "1a", 0, 0, 0], ["Cs", "2d", "1/3", "2/3", 0.3422], ["Ca", "1b", 0, 0, 0.5], ["Np", "2d", "1/3", "2/3", 0.8399], ["O", "3e", 0.5, 0, 0], ["O", "6i", 0.1836, 0.8164, 0.6908]], "relaxed_in": "r²SCAN", "before_relaxation": {"source": "a calculated one from the Alexandria database", "space_group": "P-3m1", "cell": {"a": 6.279, "c": 7.701}, "sites": [["Cs", "1a", 0, 0, 0], ["Cs", "2d", "1/3", "2/3", 0.3423], ["Ca", "1b", 0, 0, 0.5], ["Np", "2d", "1/3", "2/3", 0.8404], ["O", "3e", 0.5, 0, 0], ["O", "6i", 0.1837, 0.8163, 0.6912]]}}, "values": {"formation_energy_eV_per_atom": -2.681, "energy_above_hull_meV_per_atom": 92, "cohesive_energy_eV_per_atom": 5.24, "band_gap_eV": 0.0, "states_at_fermi_level_per_eV_per_atom": 0.74, "unenhanced_sommerfeld_coefficient_mJ_per_K2_per_mol_of_atoms": 1.76, "density_g_per_cm3": 6.87, "volume_Å3_per_atom": 17.03, "magnetic_order": "antiferromagnetic", "kind_of_order_is_decided_in_this_method": true, "net_moment_μB_per_formula_unit": 0.0, "formation_energy_with_spin_orbit_eV_per_atom": -2.723, "band_gap_with_spin_orbit_eV": 0.0, "states_at_fermi_level_with_spin_orbit_per_eV_per_atom": 0.74, "dimensions_of_bonding": 3, "is_polar": false, "nearest_neighbours_Å": {"Np–O": 1.97, "Ca–O": 2.46, "Cs–O": 3.08}, "neighbours": {"Cs1": "12 O (6 at 3.08 and 6 at 3.11 Å) [CsO₁₂ cuboctahedron]", "Cs2": "12 O (3 at 3.11, 6 at 3.12 and 3 at 3.17 Å) [CsO₁₂ cuboctahedron]", "Ca": "6 O at 2.46 Å [CaO₆ octahedron]", "Np": "6 O (3 at 1.97 and 3 at 2.17 Å) [NpO₆ octahedron, uneven bonds]", "O1": "2 Np at 2.17 Å (180° apart) and 4 Cs (2 at 3.11 and 2 at 3.17 Å)", "O2": "1 Np at 1.97 Å, 1 Ca at 2.46 Å and 4 Cs (1 at 3.08, 1 at 3.11 and 2 at 3.12 Å)"}, "shortest_distances_of_other_pairs_Å": {"Cs–Ca": 3.79, "Cs–Np": 3.79}, "lowest_mixture_of_other_formulas": [{"formula": "Cs2NpO4", "space_group": "I4/mmm", "share_of_atoms": 0.622, "formation_energy_eV_per_atom": -2.701, "structure_is_from": "the Materials Project"}, {"formula": "Ca3NpO6", "space_group": "R-3", "share_of_atoms": 0.222, "formation_energy_eV_per_atom": -3.33, "structure_is_by_analogy": true}, {"formula": "CsNpO4", "space_group": "P2_1/c", "share_of_atoms": 0.133, "formation_energy_eV_per_atom": -2.639, "structure_is_by_analogy": true}, {"formula": "O2", "space_group": "C2/m", "share_of_atoms": 0.022, "formation_energy_eV_per_atom": -0.028, "structure_is_from": "the Materials Project"}], "energy_above_that_mixture_meV_per_atom": 92}, "notes_on_the_results": {"notes": ["Through its 6 O, Ca shares corners with 6 Np. Through its 6 O, Np shares corners with 3 Ca and 3 Np (Np–O–Np 180°). That count leaves out Cs.", "Its Fermi level lies less than 0.1 eV above a gap of about 0.6 eV, with 1 electron between them for every 15 atoms, and less than 0.1 eV below a gap of about 1.4 eV, with 1 hole between them for every 15 atoms. r²SCAN puts the filled 5f levels of neptunium too high and the empty ones too low, which can close a gap. Such salts are usually insulators, so the real crystal may well have a gap."]}, "run_times": {"relaxation_and_ground_state": ["The learned potential PET-OMat, first guess at the structure, which DFT may not use (15 atoms): 10 s on 4 vCPUs (AMD EPYC).", "r²SCAN single point, 13 runs (15 atoms): from 6 s (100 k-points, light settings) to 2.8 min (4×4×4 k-mesh, spin-polarised, light settings) on 4 vCPUs, summing to 13 min.", "r²SCAN single point, 18 runs (spin-polarised): from 10 s (30 atoms, 50 k-points, light settings) to 5.3 min (30 atoms, 72 k-points, light settings) on 16 vCPUs, summing to 21 min.", "r²SCAN relaxation (15 atoms, 144 k-points, spin-polarised, 4 steps): 23 s on 16 vCPUs (AMD EPYC).", "r²SCAN single point with band energies (15 atoms, 448 k-points, bands at 117 k-points, spin-polarised): 55 s on 16 vCPUs (AMD EPYC).", "r²SCAN single point with density of states (15 atoms, 100 k-points, 800-point k-mesh for the density of states, spin-polarised): 2.3 min on 16 vCPUs (Intel Xeon).", "r²SCAN+SOC single point with density of states (15 atoms, 100 k-points, 800-point k-mesh for the density of states): 2.4 min on 16 vCPUs (AMD EPYC).", "Together these used 8.1 vCPU-hours."]}}